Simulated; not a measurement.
{"formula": "Sc5MgZn3", "space_group": "P6_3/mcm", "property": "electric field gradients and quadrupole couplings", "method": {"name": "r²SCAN", "program": "dft", "known_error": "In our tests on 74 crystals, 83 quadrupole couplings of various elements lay typically 10% from the measured ones, and within 25% four times in five, though small ones can be far off."}, "notes": ["The gradients are for atoms at rest. Vzz is the tensor's principal value of largest size. A coupling is the size of eQVzz/h, for the isotope's tabulated quadrupole moment Q (Stone, IAEA, INDC(NDS)-0833, 2021). A site's number counts its element's sites in the structure's order."], "caution": "Some of these results are doubtful; see the notes after them.", "values": {"sites": {"Sc1": {"Vzz_1e21_V_per_m2": -2.42, "asymmetry": 0.0, "Vzz_axis": "along c (towards a neighbouring Sc)", "isotope": "45Sc", "quadrupole_coupling_size_MHz": 12.9, "highest_NQR_line_MHz": 2.76}, "Sc2": {"Vzz_1e21_V_per_m2": -0.64, "asymmetry": 0.13, "Vzz_axis": "at right angles to c", "isotope": "45Sc", "quadrupole_coupling_size_MHz": 3.42, "highest_NQR_line_MHz": 0.732}, "Mg": {"Vzz_1e21_V_per_m2": -0.61, "asymmetry": 0.0, "isotope": "25Mg", "quadrupole_coupling_size_MHz": 2.95, "highest_NQR_line_MHz": 0.885}, "Zn": {"Vzz_1e21_V_per_m2": -2.56, "asymmetry": 1.0, "isotope": "67Zn", "quadrupole_coupling_size_MHz": 7.54, "highest_NQR_line_MHz": 2.0}}}, "structure": {"cell": {"a": 8.283, "c": 6.104}, "sites": [["Sc", "4d", "1/3", "2/3", 0], ["Sc", "6g", 0.3225, 0, 0.25], ["Mg", "2b", 0, 0, 0], ["Zn", "6g", 0.6526, 0, 0.25]], "relaxed_in": "r²SCAN", "starting_structure": "a calculated one from the Alexandria database"}, "ground_state": {"method": "r²SCAN", "program": "dft", "energy_above_hull_meV_per_atom": 46, "magnetic_order": "none"}, "notes_on_the_results": {"notes": ["At Mg and Zn, a coarser mesh of k-points may change the gradient by up to a quarter, or by 0.04 × 10²¹ V/m² where it is small.", "Where the asymmetry is near 1, Vzz's sign and axis say little."]}, "run_times": {"this_property": ["r²SCAN single point with electric field gradients (18 atoms, 704 k-points): 19 s on 16 vCPUs (AMD EPYC).", "r²SCAN single point with electric field gradients (18 atoms, 288 k-points): 57 s on 4 vCPUs (Intel Xeon).", "Together these used 8.9 vCPU-minutes."]}}